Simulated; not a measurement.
{"formula": "Y3TeO7", "space_group": "Cmcm", "property": "magnetic ground state among collinear orders", "method": {"name": "r²SCAN", "program": "dft", "known_error": "On oxides and halides that come out as metals without a U in our tests, it told rightly whether a magnet has a net moment or is an antiferromagnet in 25 of 44, and gave moments to 32 of 38 that have no magnetic order. Its competing phases and elements may have used any of our builds. Put on one zero, their energies agreed within 0.13 meV per atom in nine of ten, but about one magnetic run in fifty ended in another state."}, "notes": ["The values leave out spin–orbit coupling."], "caution": "Some of these results are doubtful; see the notes after them.", "values": {"magnetic_order": "none", "kind_of_order_is_decided_in_this_method": true, "net_moment_μB_per_formula_unit": 0.0}, "structure": {"cell": {"a": 7.472, "b": 10.55, "c": 7.584}, "sites": [["Y", "4a", 0, 0, 0], ["Y", "8g", 0.235, 0.2643, 0.25], ["Te", "4b", 0, 0.5, 0], ["O", "4c", 0, 0.1386, 0.25], ["O", "4c", 0, 0.4322, 0.25], ["O", "4c", 0, 0.8696, 0.25], ["O", "16h", 0.2038, 0.3743, 0.5285]], "relaxed_in": "r²SCAN", "starting_structure": "a calculated one from the Alexandria database"}, "ground_state": {"method": "r²SCAN", "program": "dft", "energy_above_hull_meV_per_atom": 125}, "notes_on_the_results": {"notes": ["The crystal's relaxation began in space group C222_1 with 22 atoms in the primitive cell, and ended within 0.03 Å of the higher symmetry of space group Cmcm.", "No lower state came from starting with parallel spins.", "The ground state's Fermi level lies about 0.8 eV above a gap of about 1.7 eV, with 2 electrons between them for every 22 atoms, and about 0.8 eV below a gap of about 1.3 eV, with 2 holes between them for every 22 atoms.", "By the formula's charges, its Te has a partly filled s shell, so in the real crystal those ions may split into two valences and open a gap. In our tests BaBiO₃, SrBiO₃ and BiO₂ were metals with one Bi site, but had gaps in lower forms with two."]}}